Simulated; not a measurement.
{"formula": "K2Be2Si6O15", "space_group": "Cmc2_1", "property": "electronic permittivity and Born charges", "method": {"name": "HSE06 perturbation theory, with the ions held, on the structure from r²SCAN", "program": "dft", "known_error": "In our tests of HSE06 on 19 crystals without moments, the electronic permittivity was typically 2% from the measured one, and at worst 35% too low."}, "notes": ["The indices and the reflectance, at normal incidence, hold well below the gap and above the vibrations, and the polarisability is by Clausius and Mossotti's relation. A single permittivity is a mean over directions, and the single index and the reflectance follow from the mean electronic permittivity. The principal indices are listed lowest first, and the birefringence is their spread.", "Tensors have x along a and y in the plane of a and b, and a Born tensor is that of the atom at its site's listed position, with a row for each direction of the field. An element's sites are numbered in the structure's order.", "The structure's stability wasn't tested in HSE06.", "The remaining notes are on the crystal's structure and ground state.", "The gap in r²SCAN is typically 20 to 30% too narrow, by our tests."], "values": {"electronic_permittivity": 2.3, "refractive_index": 1.52, "principal_refractive_indices": [1.513, 1.514, 1.518], "birefringence": 0.006, "reflectance_below_the_gap": 0.042, "electronic_polarisability_Å3_per_formula_unit": 23.9, "electronic_permittivity_tensor": [[2.3, 0, 0], [0, 2.29, 0], [0, 0, 2.29]], "born_charges_e": [{"site": "K1", "mean": 1.19, "tensor": [[1.26, 0, 0], [0, 1.07, 0.02], [0, 0.02, 1.24]]}, {"site": "K2", "mean": 1.2, "tensor": [[1.23, 0, 0], [0, 1.1, -0.02], [0, 0, 1.28]]}, {"site": "Be", "mean": 1.92, "tensor": [[1.84, 0.08, 0.01], [-0.05, 2.1, 0.17], [-0.01, 0.11, 1.82]]}, {"site": "Si1", "mean": 3.27, "tensor": [[3.19, 0, 0], [0, 3.22, -0.03], [0, -0.51, 3.39]]}, {"site": "Si2", "mean": 3.28, "tensor": [[3.13, 0, 0], [0, 3.22, -0.09], [0, -0.11, 3.49]]}, {"site": "Si3", "mean": 3.22, "tensor": [[3.38, -0.22, 0.19], [0.01, 3.23, -0.2], [0.12, -0.05, 3.05]]}, {"site": "Si4", "mean": 3.22, "tensor": [[3.38, -0.08, -0.25], [-0.25, 3.27, 0.06], [-0.11, -0.14, 3.03]]}, {"site": "O1", "mean": -1.72, "tensor": [[-2.85, 0, 0], [0, -1.09, -0.03], [0, -0.06, -1.24]]}, {"site": "O2", "mean": -1.75, "tensor": [[-2.92, 0, 0], [0, -1.14, 0.01], [0, 0.04, -1.19]]}, {"site": "O3", "mean": -1.73, "tensor": [[-1.49, 0, 0], [0, -1.19, 0.11], [0, 0.25, -2.52]]}, {"site": "O4", "mean": -1.75, "tensor": [[-1.5, 0, 0], [0, -1.38, 0.5], [0, 0.52, -2.36]]}, {"site": "O5", "mean": -1.67, "tensor": [[-1.03, 0, 0], [0, -2.74, -0.23], [0, -0.01, -1.23]]}, {"site": "O6", "mean": -1.74, "tensor": [[-2.01, 0.09, 0.87], [0.15, -1.17, -0.04], [0.81, 0.05, -2.03]]}, {"site": "O7", "mean": -1.72, "tensor": [[-1.99, 0.45, -0.73], [0.49, -1.31, 0.33], [-0.67, 0.33, -1.86]]}, {"site": "O8", "mean": -1.66, "tensor": [[-1.43, -0.45, 0.05], [-0.34, -2.22, 0.42], [0.04, 0.42, -1.32]]}, {"site": "O9", "mean": -1.68, "tensor": [[-1.47, 0.1, -0.02], [0.13, -2.24, 0.39], [-0.01, 0.3, -1.34]]}, {"site": "O10", "mean": -1.72, "tensor": [[-1.21, 0, -0.01], [-0.01, -2.19, -0.89], [-0.03, -0.92, -1.78]]}]}, "structure": {"cell": {"a": 7.474, "b": 15.52, "c": 11.454}, "sites": [["K", "4a", 0, 0.0966, 0], ["K", "4a", 0, 0.2423, 0.2774], ["Be", "8b", 0.1532, 0.382, 0.6431], ["Si", "4a", 0, 0.3511, 0.8813], ["Si", "4a", 0, 0.4526, 0.419], ["Si", "8b", 0.2065, 0.0558, 0.7256], ["Si", "8b", 0.2112, 0.2111, 0.5495], ["O", "4a", 0, 0.0746, 0.7657], ["O", "4a", 0, 0.2037, 0.5131], ["O", "4a", 0, 0.3567, 0.7421], ["O", "4a", 0, 0.4025, 0.5406], ["O", "4a", 0, 0.4452, 0.9406], ["O", "8b", 0.1777, 0.425, 0.3449], ["O", "8b", 0.18, 0.3012, 0.9259], ["O", "8b", 0.2276, 0.0378, 0.174], ["O", "8b", 0.2325, 0.2001, 0.1073], ["O", "8b", 0.2359, 0.3681, 0.1353]], "relaxed_in": "r²SCAN", "starting_structure": "a measured one from the Crystallography Open Database"}, "ground_state": {"method": "r²SCAN", "program": "dft", "energy_above_hull_meV_per_atom": 0, "magnetic_order": "none"}, "run_times": {"this_property": ["HSE06 single point (50 atoms, 6 k-points): 27 s on 16 vCPUs (AMD EPYC).", "HSE06 DFPT permittivity and Born charges with their ground state (50 atoms, 6 k-points, further k-points of its own for the field's response): 2.0 min on 32 vCPUs (Intel Xeon).", "Together these used 70 vCPU-minutes."]}}